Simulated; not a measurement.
{"formula": "Mg2Pb", "space_group": "Fm-3m", "property": "a structure, formation energy and energy above competing phases from up to four learned potentials", "method": {"name": "a look by learned potentials, starting from the crystal as relaxed in r²SCAN", "program": "UPET 0.3.1; MACE 0.3.16; ASE 3.30", "run_in": "the learned potential PET-MAD", "as_run": ["Learned potentials relaxed the crystal again, with its symmetry kept, so the structure and all values here come from their relaxations and not from DFT's. They give no moments and no gap. This is PET-MAD's structure."], "in_general": "Up to four learned potentials, and not DFT, relax the crystal, its elements and its likeliest competing phases: PET-MAD 1.6 and PET-OMATPES, which learned r²SCAN, and PET-OMat and MACE-MPA-0, which learned PBE. The first that suits it gives the values. None has dispersion or tells magnetic orders apart. For nine in ten dense, nonmagnetic crystals, volume was within 1% of r²SCAN's, and energy above competing phases within 25 meV per atom. ASE relaxes each structure, and our own scripts compare their energies. A gas is taken as a solid, with a fixed correction to r²SCAN's gas in the potentials that learned that functional."}, "notes": ["potential | learned from | space group | volume (Å³ per atom) | formation energy (eV per atom) | height above the lowest mixture (meV per atom)", "Fixed settings of the potentials' relaxations of a crystal and its competing phases, unless a run says otherwise: BFGS moves the atoms and the cell together, in steps of up to 0.15 Å, until the forces are under 0.003 eV/Å or ten energies in a row lie within 0.04 meV per atom. It stops after 300 steps, or fewer in a cell of over 20 atoms, and has then settled only if its energy moved by under 2 meV per atom in the last fifth of those steps."], "values": {"volume_in_a_learned_potential_at_its_own_relaxed_structure_in_Å³_per_atom": 26.67, "formation_energy_in_a_learned_potential_at_its_own_relaxed_structures_in_eV_per_atom": -0.171, "energy_above_competing_phases_in_a_learned_potential_at_its_own_relaxed_structures_in_meV_per_atom": -48}, "structure": {"cell": {"a": 6.828}, "sites": [["Mg", "8c", 0.25, 0.25, 0.25], ["Pb", "4a", 0, 0, 0]], "relaxed_in": "r²SCAN", "starting_structure": "a measured one from the Crystallography Open Database"}, "notes_on_the_results": {"notes": ["Learned potentials relaxed the crystal again, with its symmetry kept, so the structure and all values here come from their relaxations and not from DFT's. They give no moments and no gap. This is PET-MAD's structure.", "Relaxed Mg₂Pb: space group Fm-3m, 3 atoms in the primitive cell, 26.67 Å³ per atom, 5.31 g/cm³", "{\"group\": \"Fm-3m\", \"cell\": {\"a\": 6.84}, \"sites\": [[\"Mg\", \"8c\", 0.25, 0.25, 0.25], [\"Pb\", \"4a\", 0, 0, 0]]}", "Neighbours: Mg has 4 Pb at 2.96 Å and 6 Mg at 3.42 Å. Pb has 8 Mg at 2.96 Å [cube].", "PET-MAD | r²SCAN | Fm-3m | 26.67 | −0.171 | −48", "PET-OMATPES | r²SCAN | Fm-3m | 26.55 | −0.175 | −66", "PET-OMat | PBE | Fm-3m | 27.53 | −0.045 | 0", "MACE-MPA-0 | PBE | Fm-3m | 27.54 | −0.048 | −1", "Each potential's energies are on its own scale. It relaxed the elements too, and the listed phases that were likeliest to compete: 15 compounds of other formulas. In PET-MAD the energy above these competing phases is −48 meV per atom, which is the height above the mixture.", "In PET-MAD, PET-OMATPES and MACE-MPA-0, the lowest mixture is 78% Mg₉Pb₅ (structure by analogy, space group P6_3/m) and 22% Mg₃Pb (structure by analogy, space group Pm-3m), by atoms. In PET-OMat, it is 58% Mg₉Pb₅ (structure by analogy, space group P6_3/m) and 42% Mg₇Pb₃ (from Alexandria, space group C2/m), by atoms.", "Relaxing the crystal took 2 steps in PET-MAD, 2 steps in PET-OMATPES (from PET-MAD's result), 4 steps in PET-OMat and 3 steps in MACE-MPA-0."]}, "run_times": {"this_calculation": ["The learned potentials MACE-MPA-0, PET-MAD, PET-OMat and PET-OMATPES, relaxation in each, 20 runs: from 13 s (3 atoms) to 32 s (28 atoms) on 4 vCPUs, summing to 7.9 min."]}}